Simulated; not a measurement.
{"material": "amorphous Sb₅₂Te₄₈", "family": "selector and phase-change alloys", "design": {"base": "Sb", "second": "Te", "second_percent": 48, "third": null, "third_percent": 0, "fourth": null, "fourth_percent": 0}, "nominal_atomic_percent": {"Sb": 52.0, "Te": 48.0}, "method": "One cell of this glass, which learned potentials quenched from the melt and DFT then relaxed. One cell's values scatter about the glass's. The melts were cooled under a load, which was chosen to bring six trial glasses near their measured densities. So fast a quench leaves more disorder than a real glass has, and the composition may really crystallise or unmix. VASP then calculated the cells in r²SCAN+rVV10 at one k-point, without spin. A cell counts as relaxed if no force is over 0.15 eV/Å. A learned potential proposes how the ions follow a strain or a field, and directions in which it slides are pinned. That can leave one cell's modulus a fifth too high. The moduli are Voigt's averages, an upper bound. Neighbours are counted within 0.4 Å of the sum of their covalent radii but not across four-membered rings, and their means are over the atoms. The mean bond length averages each kind of bond's median. The formation energy is from the elements' crystals and molecules, whose runs had their own cutoff and k-meshes, with no correction. The electrons' responses are plain r²SCAN's. The spectrum is of independent electrons on a finer mesh, with the empty bands raised by HSE06's shift. Tauc's line is fitted where α is 100,000 to 400,000 per cm. The index is at 1550 nm, from that spectrum alone. The index leaves out the defects' absorption, below the Tauc gap or under 0.25 eV in r²SCAN. A nearly gapless cell's index can be a fifth from the others'.", "check_against_measurements": {"summary": "Against measurements on chalcogenide films and glasses, this method's mean error, and its root-mean-square error in a change, were: density 3% low and 4% (32 cases, and 1 with no value); Young's modulus 14% low and 20% (32 cases); index 7% high and 11% (18 cases); dielectric constant κ 4% high and 24% (8 cases, and 2 with no value); Tauc gap 22% low and 29% (27 cases). Over amorphous materials of all sorts, they were 1% high and 2% for 50 bond lengths, and 1% high and 13% for 53 coordination numbers. Between like materials the Tauc gap did no better than predicting no change. There were too few cases to judge dielectric constant κ. No formation energy or thermal conductivity was compared.", "properties": {"density": {"bar": "met", "least_change_taken_as_resolved": "10%"}, "Young's modulus": {"bar": "missed, with an error in a change of 20%, against a bar of 13% and 44% for predicting no change", "least_change_taken_as_resolved": "22%"}, "refractive index": {"bar": "missed, with an error in a change of 11%, against a bar of 3.5% and 22% for predicting no change", "least_change_taken_as_resolved": "13%"}, "mean bond length": {"bar": "missed, with an error in a change of 2.7% among films, against a bar of 2% and 22% for predicting no change", "least_change_taken_as_resolved": "4%"}, "mean coordination number": {"bar": "missed, with an error in a change of 13% (15% among films), against a bar of 10% and 69% for predicting no change", "least_change_taken_as_resolved": "17%"}}, "failed": {"Tauc gap, between like materials": "an error in a change of 29%, against a bar of 9% and 24% for predicting no change"}}, "atoms_in_the_cell": {"Sb": 52, "Te": 48}, "density_g_per_cm3": 5.971, "youngs_modulus_gpa": 24.916, "mean_coordination": 2.76, "mean_bond_length_angstrom": 2.912, "formation_energy_ev_per_atom": 0.024, "bulk_modulus_gpa": 18.779, "shear_modulus_gpa": 9.741, "failures": [], "structure_from_the_learned_potential": {"cubic_cell_side_angstrom": 14.902, "positions_angstrom": {"Sb": [[10.054, 5.7, 0.156], [13.508, 6.127, 0.551], [8.178, 10.828, 7.805], [11.446, 1.691, 4.847], [8.67, 9.408, 3.5], [14.887, 7.122, 9.325], [8.996, 0.121, 3.317], [0.797, 1.927, 3.553], [2.312, 8.211, 0.963], [6.942, 14.679, 7.201], [2.901, 7.467, 11.389], [4.421, 8.047, 7.393], [4.944, 1.363, 3.642], [13.023, 1.11, 8.987], [0.068, 7.461, 13.14], [14.336, 10.038, 0.192], [10.308, 11.649, 14.602], [2.099, 7.45, 5.759], [7.299, 1.791, 0.029], [0.859, 12.003, 6.647], [5.649, 3.582, 7.129], [11.341, 0.426, 14.263], [3.45, 13.099, 3.478], [0.919, 11.355, 11.537], [4.81, 13.368, 13.684], [12.063, 12.113, 7.271], [12.098, 4.14, 3.458], [13.996, 1.56, 6.269], [2.877, 9.788, 13.116], [5.955, 5.268, 14.152], [11.622, 9.339, 0.793], [7.118, 4.91, 10.431], [14.789, 12.651, 13.906], [3.096, 1.396, 0.089], [12.525, 6.361, 7.698], [11.1, 7.777, 13.35], [12.788, 9.288, 4.068], [4.334, 13.663, 7.995], [9.908, 3.197, 6.762], [14.34, 3.397, 14.634], [9.892, 13.863, 10.103], [14.3, 11.399, 2.776], [0.957, 1.1, 13.071], [7.918, 4.418, 3.422], [1.674, 3.445, 11.445], [7.452, 1.955, 5.007], [6.292, 0.919, 11.101], [8.475, 6.611, 8.432], [6.769, 9.184, 14.359], [10.69, 11.276, 4.385], [3.756, 5.715, 4.07], [6.056, 10.741, 3.782]], "Te": [[7.763, 7.003, 1.201], [4.364, 1.469, 9.037], [11.731, 3.873, 8.937], [5.845, 7.193, 12.028], [10.363, 14.649, 7.392], [4.997, 10.711, 6.433], [14.123, 5.192, 11.362], [10.499, 11.078, 9.651], [10.838, 7.453, 9.745], [1.404, 14.444, 2.039], [4.488, 5.216, 9.164], [3.407, 11.836, 0.673], [14.21, 4.473, 5.341], [7.826, 11.275, 1.107], [12.017, 2.771, 12.853], [6.953, 8.79, 9.37], [3.29, 3.149, 5.6], [9.623, 8.967, 6.251], [1.93, 10.675, 4.011], [8.534, 4.263, 13.149], [6.315, 6.049, 5.355], [2.841, 14.139, 11.743], [8.941, 9.459, 12.543], [2.452, 14.458, 6.066], [5.221, 11.046, 12.027], [6.519, 14.52, 1.776], [1.536, 5.386, 7.63], [2.772, 5.921, 14.201], [8.749, 14.646, 13.314], [0.413, 6.716, 2.652], [12.411, 13.245, 12.512], [8.31, 2.263, 9.677], [13.581, 9.434, 11.479], [4.768, 8.143, 2.449], [11.459, 12.99, 2.04], [13.757, 9.598, 6.773], [13.383, 1.713, 1.858], [9.669, 2.39, 1.529], [7.733, 12.875, 5.15], [5.514, 3.604, 1.934], [0.859, 2.004, 9.13], [10.221, 5.597, 5.235], [14.142, 13.078, 9.043], [1.964, 3.64, 1.556], [4.66, 2.973, 12.785], [13.814, 13.486, 5.196], [7.134, 13.146, 9.872], [2.816, 9.493, 9.166]]}}, "structure_relaxed_by_dft": {"cubic_cell_side_angstrom": 15.131, "positions_angstrom": {"Sb": [[10.279, 5.463, 0.157], [13.701, 6.096, 1.083], [8.252, 10.96, 7.92], [11.535, 1.646, 4.883], [8.788, 9.667, 3.536], [15.118, 6.969, 9.56], [9.007, 0.116, 3.456], [0.934, 1.649, 3.287], [2.412, 8.4, 1.285], [6.862, 14.92, 7.24], [3.054, 7.585, 11.517], [4.692, 8.017, 7.582], [5.034, 1.439, 3.599], [13.11, 1.196, 8.915], [15.007, 8.095, 13.474], [14.374, 10.19, 0.228], [10.691, 11.548, 14.935], [2.263, 7.429, 6.066], [7.474, 1.711, 15.05], [0.865, 12.339, 6.705], [5.676, 3.532, 7.351], [11.532, 0.462, 14.458], [3.566, 13.069, 3.165], [0.787, 11.454, 11.542], [4.947, 13.615, 14.071], [12.223, 12.246, 7.469], [12.31, 4.033, 3.273], [14.121, 1.636, 6.199], [2.349, 9.712, 13.305], [6.078, 5.475, 14.489], [11.775, 9.164, 0.963], [7.051, 5.085, 10.621], [14.853, 12.737, 13.931], [3.373, 1.842, 14.951], [12.683, 6.653, 7.956], [11.411, 7.627, 13.715], [12.961, 9.536, 4.232], [4.188, 14.067, 8.212], [10.109, 3.484, 6.64], [14.595, 3.597, 14.948], [10.021, 14.065, 10.198], [14.456, 11.737, 2.917], [1.065, 1.266, 13.298], [7.984, 4.499, 3.375], [1.537, 3.404, 11.278], [7.473, 2.05, 5.061], [6.359, 1.01, 11.265], [8.656, 6.762, 8.703], [6.967, 9.521, 14.604], [10.795, 11.484, 4.538], [3.845, 5.727, 4.279], [6.024, 10.794, 3.853]], "Te": [[8.139, 6.969, 1.268], [4.208, 1.53, 9.359], [11.857, 4.033, 8.869], [5.847, 7.435, 12.354], [10.485, 14.826, 7.5], [5.229, 10.712, 6.542], [14.292, 4.967, 11.454], [10.607, 11.301, 9.851], [10.995, 7.523, 10.09], [1.576, 14.51, 1.704], [4.438, 5.314, 9.278], [3.754, 11.666, 0.632], [14.333, 4.413, 5.316], [8.201, 11.535, 1.151], [12.143, 2.958, 13.296], [7.203, 8.966, 9.653], [3.392, 3.146, 5.722], [9.68, 9.088, 6.367], [1.91, 10.901, 4.1], [8.57, 4.387, 13.301], [6.447, 5.976, 5.484], [2.862, 14.285, 12.16], [9.235, 9.286, 12.86], [2.504, 14.704, 6.082], [6.225, 11.583, 12.547], [6.623, 14.765, 1.798], [1.418, 5.226, 7.692], [2.817, 6.227, 14.669], [8.952, 14.959, 13.402], [0.475, 6.883, 2.962], [12.793, 13.953, 12.425], [8.187, 2.501, 9.707], [13.743, 9.595, 11.364], [4.954, 8.171, 2.728], [11.61, 13.082, 2.127], [14.003, 9.806, 6.878], [13.654, 1.649, 1.811], [9.668, 2.347, 1.576], [7.626, 13.106, 5.242], [5.559, 3.693, 1.932], [0.801, 1.817, 9.046], [10.457, 5.745, 4.954], [14.32, 13.469, 9.024], [2.02, 3.735, 1.542], [4.681, 3.409, 12.855], [13.937, 13.565, 5.184], [7.16, 13.569, 9.882], [3.257, 9.582, 9.483]]}}, "run_times": ["melt and quench on a learned NEP in LAMMPS, and an anneal on PET-MAD-S 1.6, 6 runs (100 atoms): 1,256 to 1,446 s each on 4 vCPUs (AMD EPYC, Intel Xeon).", "r²SCAN+rVV10 relaxation in VASP, 6 runs (100 atoms): 564 to 2,277 s each on 16 vCPUs (AMD EPYC, Intel Xeon).", "r²SCAN response to a field in VASP, with no result, 3 runs: 102 to 160 s each on 16 vCPUs (AMD EPYC).", "r²SCAN+rVV10 elastic constants in VASP, 5 runs (100 atoms): 1,213 to 2,089 s each on 16 vCPUs (AMD EPYC, Intel Xeon).", "HSE06 levels in VASP, 4 runs (100 atoms): 169 to 195 s each on 16 vCPUs (AMD EPYC, Intel Xeon).", "r²SCAN optical spectrum in VASP, 4 runs (100 atoms): 436 to 1,262 s each on 16 vCPUs (AMD EPYC, Intel Xeon).", "r²SCAN response to a field in VASP (100 atoms): 10,196 s on 16 vCPUs (AMD EPYC).", "r²SCAN+rVV10 elastic constants in VASP, with no result: 1,994 s on 16 vCPUs (AMD EPYC)."]}